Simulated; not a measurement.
{"formula": "Zn2CoTeO6", "space_group": "C2/c", "property": "lattice thermal conductivity", "of": {"temperature_K": 300}, "method": {"name": "the phonons' Boltzmann equation with three-phonon, four-phonon and isotope scattering but none by spins, and wave-like tunnelling between branches, on forces from r²SCAN+U", "program": "The DFT code, phono3py 4.13 and FourPhonon 1.3, with our own scripts for the force constants", "known_error": "In our test of r²SCAN near 300 K on 44 crystals that are bonded in three dimensions, it lay typically 13% above single crystals' measured values and 50% above polycrystals', and one in ten was off by a factor of 2. None of those was a metal or a magnet, or held hydrogen."}, "notes": ["The conductivity is a mean over directions, for the perfect lattice as it is at 0 K, whether or not that survives to this temperature.", "The force constants were fitted to the forces in 36 randomly displaced supercells, with Born charges found by perturbation theory with PBEsol+U, on the crystal as relaxed in that, with a U of 3.32 eV on Co.", "The forces are those of the antiferromagnetic state that was calculated, at 0 K. Heat that the spins carry is left out, and so is their scattering of phonons. That scattering would lower the lattice's part, above all where the spins are disordered. In our test at 300 K, MnF₂, MnO and MnTe, and NiO and Fe₂O₃ with a U, came out at 0.7 to 1.4 times their measured conductivities, but Cr₂O₃ at 3.4 times.", "The strongest bonds set the cubic forces' share, which says little of a loosely held atom.", "The carriers' medians are weighted by the heat that each mode carries, and that of the free path needn't be the product of the other two. These medians follow whichever modes still carry the heat, so more scattering can raise them.", "Branches are counted from the lowest at each wavevector.", "The phonons' mesh has 350 wavevectors, and a listed mode's share of the heat is that of all its equivalent wavevectors together. The modes nearest Γ also stand for the longer waves that the mesh misses, so their shares, and those of the lowest frequencies, depend on the mesh.", "Tunnelling between branches is in the conductivity, and is left out of the shares of the heat and of the medians.", "The crystal is taken as perfectly ordered, and any mixing of its elements on one kind of site, as in a solid solution, would usually lower the conductivity, and greatly if their masses differ widely.", "The heat capacity and the diffusivity too are the vibrations' alone.", "Wavevectors q are in the reciprocal axes of the conventional cell.", "The values leave out spin–orbit coupling.", "The remaining notes are on the crystal's structure and ground state.", "In our tests on oxides, the gap in r²SCAN with a U missed measured ones by 0.5 eV on average, and was about as often too wide as too narrow.", "r²SCAN+U can choose the wrong magnetic order, or give one to a crystal that really has none."], "caution": "The crystal's structure or ground state is in some doubt; see the notes after the results.", "structure": {"cell": {"a": 9.621, "b": 9.029, "c": 5.34, "beta": 97.7}, "sites": [["Zn", "8f", 0.1852, 0.0965, 0.301], ["Co", "4e", 0, 0.413, 0.25], ["Te", "4e", 0, 0.7626, 0.25], ["O", "8f", 0.1041, 0.251, 0.0804], ["O", "8f", 0.1093, 0.4014, 0.6266], ["O", "8f", 0.1265, 0.0939, 0.6408]], "relaxed_in": "r²SCAN+U (U = 2.3 eV on Co)", "starting_structure": "a calculated one from the Alexandria database"}, "values": {"conductivity_W_per_m_K": 11, "conductivity_by_axis_W_per_m_K": {"a": 8.3, "b": 12, "c": 13}, "isotopically_pure_conductivity_W_per_m_K": 11, "conductivity_in_100_nm_grains_W_per_m_K": 5.3, "conductivity_by_axis_within_one_100_nm_grain_W_per_m_K": {"a": 3.5, "b": 5.5, "c": 6.9}, "frequency_below_which_heat_is_carried_in_100_nm_grains_cm-1": {"50%": 70, "90%": 170}, "percent_of_heat_by_the_lowest_three_branches_in_100_nm_grains": 71, "lattice_thermal_diffusivity_mm2_per_s": 4.0, "isochoric_heat_capacity_MJ_per_m3_K": 2.74, "heat_carriers": {"median_free_path_nm": 120, "median_speed_km_per_s": 3.1, "median_lifetime_ps": 31, "percent_of_heat_capacity_that_carries_half_the_heat": 0.49}, "frequency_below_which_heat_is_carried_cm-1": {"50%": 53, "90%": 112}, "percent_of_heat_by_frequency_cm-1": {"0 to 40": 28, "40 to 60": 32, "60 to 80": 20, "80 to 100": 8, "100 to 120": 3, "120 to 140": 2, "140 to 160": 1, "160 to 180": 1, "over 180": 4}, "percent_of_heat_by_branch": {"1": 28, "2": 34, "3": 22, "4": 3, "5": 1, "6": 2, "7 to 60": 9}, "modes_that_carry_the_most_heat": [{"branch": 3, "at": "q = (1/5, 0, 0)", "equivalent_wavevectors": 2, "frequency_cm-1": 41, "speed_km_per_s": 5.8, "lifetime_ps": 75, "percent_of_heat": 3.7}, {"branch": 2, "at": "q = (0, 1/5, 0)", "equivalent_wavevectors": 2, "frequency_cm-1": 26, "speed_km_per_s": 3.5, "lifetime_ps": 170, "percent_of_heat": 3.3}, {"branch": 3, "at": "q = (0, 1/5, 0)", "equivalent_wavevectors": 2, "frequency_cm-1": 48, "speed_km_per_s": 6.4, "lifetime_ps": 48, "percent_of_heat": 3.2}, {"branch": 2, "at": "q = (0, 0, 1/7)", "equivalent_wavevectors": 2, "frequency_cm-1": 32, "speed_km_per_s": 3.4, "lifetime_ps": 110, "percent_of_heat": 2.8}, {"branch": 2, "at": "q = (1/5, 1/5, 0)", "equivalent_wavevectors": 4, "frequency_cm-1": 33, "speed_km_per_s": 3.2, "lifetime_ps": 93, "percent_of_heat": 2.7}, {"branch": 3, "at": "q = (1/5, 1/5, 0)", "equivalent_wavevectors": 4, "frequency_cm-1": 59, "speed_km_per_s": 5.5, "lifetime_ps": 31, "percent_of_heat": 2.7}, {"branch": 2, "at": "q = (0, 1/5, 1/7)", "equivalent_wavevectors": 4, "frequency_cm-1": 42, "speed_km_per_s": 3.4, "lifetime_ps": 70, "percent_of_heat": 2.7}, {"branch": 3, "at": "q = (0, 0, 1/7)", "equivalent_wavevectors": 2, "frequency_cm-1": 60, "speed_km_per_s": 6.3, "lifetime_ps": 29, "percent_of_heat": 2.4}], "heat_capacity_weighted_anharmonic_linewidth_percent_of_frequency": 1.7, "cubic_forces_at_classical_thermal_displacements_percent_of_harmonic": 15, "four_phonon_percent_of_heat_carrying_phonons_scattering": 5, "tunnelling_percent_of_conductivity": 3}, "ground_state": {"method": "r²SCAN+U", "program": "dft", "energy_above_hull_meV_per_atom": 0, "magnetic_order": "antiferromagnetic", "kind_of_order_is_decided_in_this_method": false}, "notes_on_the_results": {"notes": ["The conductivity would be 5% higher without four-phonon scattering, and unchanged in the relaxation-time approximation.", "Our own correction for the longest sound waves, which phono3py's mesh samples poorly, gives 19% of the conductivity.", "The grains' walls are taken to scatter every phonon. The conductivity in grains includes 0.34 W/(m K) of tunnelling, which was calculated again with the walls' scattering added to the modes' widths. The values by axis within one grain include tunnelling.", "Tunnelling isn't calculated again for the mean values without four-phonon scattering and with one isotope of each element, but is held at 0.33 W/(m K).", "By the fitted force constants, the lowest optical mode at Γ is 85 cm⁻¹, with 54% of its kinetic energy on Zn, 26% on Te and 11% on O; and the lowest mode of the waves that double the cell, at the zone-boundary point q = (1, 0, 0), is 58 cm⁻¹, moving the atoms mostly along b, with 32% of its kinetic energy on Te, 30% on Zn, 22% on O and 16% on Co. A mode can be low because its atoms are heavy, so these shares needn't show which atom is held most loosely.", "A separate calculation of its harmonic spectrum, by frozen waves, found no imaginary mode at its own wavevectors.", "The remaining notes are on the crystal's structure and ground state.", "The magnetic order is undecided, since the lowest states are too close to rank with confidence."]}, "run_times": {"this_property": ["Drawing of randomly displaced supercells: 3 s on 4 vCPUs (AMD EPYC).", "r²SCAN+U single point, 40 runs (spin-polarised): from 66 s (160 atoms, 4 k-points) to 8.7 min (200 atoms, 9 k-points) on 16 vCPUs, summing to 2.2 h.", "PBEsol+U single point, 4 runs (40 atoms, spin-polarised): from 9 s (24 k-points) to 30 s (96 k-points) on 16 vCPUs (AMD EPYC), summing to 84 s.", "PBEsol+U search for the lowest filling of the orbitals (40 atoms, 6 k-points, spin-polarised, light settings): 3.5 min on 4 vCPUs (AMD EPYC).", "PBEsol+U relaxation, 2 runs (40 atoms, spin-polarised): 18 s (24 k-points, 6 steps) and 26 s (54 k-points, 2 steps) on 16 vCPUs (AMD EPYC).", "PBEsol+U single point with band energies, 2 runs (40 atoms, 90 k-points, spin-polarised): 26 s (bands at 5 k-points) and 77 s (bands at 120 k-points) on 16 vCPUs (AMD EPYC).", "PBEsol+U DFPT permittivity and Born charges with their ground state (40 atoms, 54 k-points, 360-point k-mesh for the field's response in a reduced basis, spin-polarised): 28 min on 32 vCPUs (Intel Xeon).", "phono3py and FourPhonon, phonon Boltzmann transport with three-phonon scattering and randomly sampled four-phonon processes, after a fit of force constants to given forces (20 atoms, 350 three-phonon q-points): 8.4 min on 16 vCPUs (AMD EPYC).", "Together these used 54 vCPU-hours."]}}